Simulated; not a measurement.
{"formula": "Rb2Zn3PtF12", "space_group": "R-3m", "property": "band gap", "method": {"name": "HSE06, without phonons or spin–orbit coupling, but for the values that name the coupling", "program": "dft", "known_error": "We have no test on such crystals, and in our tests on nine compounds of Pd, Pt or Ir without moments, none an oxide, fluoride or chloride, HSE06 missed the measured gap by 0.3 eV on average, either way."}, "notes": ["If this gap lies between the filled and the empty d levels of Pt, excitations within that shell can absorb light far below it.", "The change that spin–orbit coupling makes to the gap is from HSE06 made self-consistent with it.", "Coordinates of k are in the reciprocal axes of the conventional cell."], "values": {"band_gap_eV": 4.03, "gap_type": "indirect", "valence_top_at": "Γ", "conduction_bottom_at": "zone-boundary point k = (0.5, 0, 0.5)", "least_direct_gap_eV": 4.09, "least_direct_gap_at": "zone-boundary point k = (0, 0, 1.5)", "band_gap_with_spin_orbit_eV": 4.1, "least_direct_gap_with_spin_orbit_eV": 4.14}, "structure": {"cell": {"a": 7.254, "c": 18.801}, "sites": [["Rb", "6c", 0, 0, 0.3988], ["Zn", "9d", 0.5, 0, 0.5], ["Pt", "3a", 0, 0, 0], ["F", "18h", 0.1311, 0.8689, 0.945], ["F", "18h", 0.1329, 0.8671, 0.1889]], "relaxed_in": "r²SCAN", "starting_structure": "a calculated one from the Alexandria database"}, "ground_state": {"method": "r²SCAN", "program": "dft", "energy_above_hull_meV_per_atom": 55, "band_gap_eV": 2.28, "band_gap_with_spin_orbit_eV": 2.34, "magnetic_order": "none"}, "run_times": {"this_property": ["HSE06 single point with band energies, 2 runs (18 atoms): 27 s (16 k-points, bands at 3 k-points) and 28 s (50 k-points, bands at 2 k-points) on 16 vCPUs (Intel Xeon).", "HSE06+SOC single point with band energies (18 atoms, 16 k-points, bands at 3 k-points): 2.9 min on 16 vCPUs (Intel Xeon).", "Together these used 62 vCPU-minutes."]}}